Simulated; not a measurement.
{"title": "Ni dissolved in W", "series": ["Guests in W, on the host's site", "Ni in elemental metals, on the host's site"], "method": "Plane-wave PAW DFT in our DFT code, in a neutral periodic cell of the ideal crystal, of fixed size, at 0 K, with no zero-point energy or spin–orbit coupling. The learned potential PET-OMat-S 1.0 proposed starting structures, and gives none of the values. r²SCAN relaxed them with quicker settings: a 2×2×2 k-mesh, a smearing of 0.2 eV, coarser grids, larger cores for a host's late metals, and plane waves that fade out around 390 eV. r²SCAN's energies are single points at those structures, on a 5×5×5 mesh (interpolated from a coarser one) with that cutoff at 510 eV and a search for lower electronic and magnetic states, and are extrapolated from a smearing of 0.1 eV to none. PBEsol, RPBE and optB86b-vdW gave single points on the coarse mesh, with spin only where r²SCAN has moments and with those structures stretched to each one's own lattice, and take r²SCAN's correction for the mesh.", "definitions": "A solution energy is that of putting one guest atom in the crystal, and is positive where that costs energy. The guest comes from face-centred cubic Ni, whose atoms' moments, in μB, are 0.7 in r²SCAN, 0.6 in PBEsol, 0.7 in RPBE and 0.6 in optB86b-vdW. A removed host atom joins the host. A relaxation volume is by how much the defect would swell a free crystal, from the cell's pressure. The strain energy is roughly what that swelling would take off the solution energy, and hasn't been taken off. A route's highest saddle includes the making of any vacancy, and so is its activation energy in equilibrium, along its easiest direction. Routes and sites that aren't listed aren't compared, and may be lower.", "known_errors": "These solution energies haven't been checked against measurements. In metals, solutes' activation energies by vacancies were on average 6% off the measured ones, and their differences 74%. That misses our mark for the differences. In tests, a final mesh 1.6 times as dense moved 9 solution energies by 0.03 eV on average (0.9% of their size, and 0.06 eV at most). Cells of twice the size moved 15 solution energies by 0.05 eV on average (1.4% of their size, and 0.19 eV at most). VASP in our DFT code's place moved 9 solution energies by 0.01 eV on average (0.3% of their size, and 0.03 eV at most).", "host": {"name": "W", "structure": "body-centred cubic", "space_group": "Im-3m (229)", "r²SCAN lattice constants, Å": [3.169, 3.169, 3.169], "r²SCAN bulk modulus, GPa": 319, "supercell": "108 sites, at least 13.44 Å from their images"}, "sites": {"on the W site": {"solution energy, eV": {"r²SCAN": 1.26, "PBEsol": 1.1, "RPBE": 1.05, "optB86b-vdW": 1.05}, "agreement": "r²SCAN, PBEsol, RPBE and optB86b-vdW put it from 1.05 to 1.26 eV, a spread of 17% of r²SCAN's value.", "in r²SCAN": {"guest's nearest atoms' distances, Å": {"W": [2.74, 2.74, 2.74, 2.74, 2.74, 2.74, 2.74, 2.74, 3.13, 3.13, 3.13, 3.13, 3.13, 3.13]}, "guest's Bader charge, e": -0.32, "guest's Bader volume, Å³": 12.4, "guest's moment, μB": 0.0, "relaxation volume, Å³": -3.7, "those distances in the perfect crystal, Å": {"W": [2.74, 2.74, 2.74, 2.74, 2.74, 2.74, 2.74, 2.74, 3.17, 3.17, 3.17, 3.17, 3.17, 3.17]}, "guest's distance from the site, Å": 0.0, "largest move of a host atom, Å": 0.04, "strain energy of the fixed cell, eV": 0.01, "atoms around the guest (x y z from it, Å)": "W 1.58 -1.58 1.58; W 1.58 -1.58 -1.58; W 1.58 1.58 1.58; W -1.58 -1.58 1.58; W -1.58 -1.58 -1.58; W 1.58 1.58 -1.58; W -1.58 1.58 1.58; W -1.58 1.58 -1.58; W 3.13 0.00 0.00; W 0.00 -3.13 0.00; W 0.00 0.00 3.13; W 0.00 0.00 -3.13; W -3.13 0.00 0.00; W 0.00 3.13 0.00"}}}, "compared": {"each route's highest saddle over the guest on its lowest site, eV": {"by vacancies": {"r²SCAN": 5.1, "PBEsol": 4.78, "RPBE": 4.57, "optB86b-vdW": 4.65}}}, "run_times": ["r²SCAN relaxation of the perfect supercell, in our DFT code (108 atoms): 88 s on 16 vCPUs (AMD EPYC).", "r²SCAN single points at the full cutoff, on the fine mesh with a search for lower electronic states, and on the coarse mesh, in our DFT code, 2 runs (108 atoms): 466 to 632 s each on 32 vCPUs (AMD EPYC).", "single points in PBEsol, RPBE, optB86b-vdW, in our DFT code, 2 runs (108 atoms): 365 to 463 s each on 8 vCPUs (AMD EPYC).", "relaxations of a reference crystal or molecule in each functional, in our DFT code, 4 runs (1 atoms): 7 to 18 s each on 8 vCPUs (AMD EPYC).", "a search for single sites' forms with the learned potential PET-OMat-S 1.0, which only proposes structures (108 atoms): 96 s on 4 vCPUs (AMD EPYC).", "r²SCAN relaxations of one site, in our DFT code (108 atoms): 335 s on 8 vCPUs (AMD EPYC)."]}